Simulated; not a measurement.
{"formula": "K2ThCl8", "space_group": "C2/m", "property": "Bader charges", "method": {"name": "r²SCAN+rVV10, with Bader's analysis of the density", "program": "our DFT code", "known_error": "In our tests on over 100 crystals, our DFT code's and VASP's mean charges of an element differed by 0.01 e in the median, and by about 0.3 e at most, in perchlorates, where our DFT code's match a calculation with all the electrons."}, "notes": ["Sites are numbered by element in the order of the structure's list, and are given only where an element's atoms differ by 0.05 e or more.", "A Bader charge is not an oxidation state: in a salt it's usually smaller, and in an alloy it also counts how the atoms share the space.", "Our own script averages the atoms' charges, and gives any maximum of the density on a bond between two like atoms of a non-metal or metalloid to those atoms.", "The values leave out spin–orbit coupling.", "The remaining notes are on the crystal's structure and ground state.", "The gap of a halide in r²SCAN+rVV10 is typically 25 to 35% too narrow, by our tests."], "structure": {"cell": {"a": 11.21, "b": 9.184, "c": 7.962, "beta": 115.53}, "sites": [["K", "4i", 0.2668, 0, 0.62], ["Th", "2a", 0, 0, 0], ["Cl", "4i", 0.2346, 0, 0.9823], ["Cl", "4i", 0.4266, 0, 0.3661], ["Cl", "8j", 0.0915, 0.1979, 0.2759]], "relaxed_in": "r²SCAN+rVV10", "starting_structure": "a calculated one from the Alexandria database"}, "values": {"mean_charges_e": {"K": 0.88, "Th": 2.63, "Cl": -0.55}, "charges_of_unlike_sites_e": {"Cl1": -0.67, "Cl2": -0.07, "Cl3": -0.73}, "mean_basin_volumes_Å3": {"K": 21.3, "Th": 20.1, "Cl": 34.2}}, "ground_state": {"method": "r²SCAN+rVV10", "program": "our DFT code", "energy_above_hull_meV_per_atom": 68, "magnetic_order": "none"}, "notes_on_the_results": {"notes": ["The basins leave out 9% of the cell, where the density is under 0.001 electrons per bohr³."]}, "run_times": {"this_property": ["Our DFT code, r²SCAN+rVV10 single point with Bader charges (11 atoms, 100 k-points): 20 s on 16 vCPUs (Intel Xeon)."]}}